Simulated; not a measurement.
{"formula": "TiFe2Pd8", "space_group": "C2/m", "property": "electric field gradients and quadrupole couplings", "method": {"name": "r²SCAN", "program": "our DFT code", "known_error": "In our tests on 74 crystals, none a known magnet or with a U, 83 quadrupole couplings lay typically 10% from the measured ones, but small ones can be far off, and in four salts with nearly degenerate d orbitals Fe's Mössbauer splittings were mostly 1.6 to 3 times too large."}, "notes": ["The gradients are for atoms at rest. Vzz is the tensor's principal value of largest size. A coupling is the size of eQVzz/h, for the isotope's tabulated quadrupole moment Q (Stone, IAEA, INDC(NDS)-0833, 2021). A site's number counts its element's sites in the structure's order.", "The gradients are those of the magnetic state, whose order, uneven filling of the orbitals or slight distortion can give a site a gradient or an asymmetry that the structure's symmetry forbids. Where it makes a site's atoms differ, the largest is given. An NQR line leaves out the hyperfine field of that order, which would split it.", "The remaining notes are on the crystal's structure and ground state.", "r²SCAN puts the magnetic metals Cr, Fe and Co too low in energy beside many of their compounds, so one that has been made can seem unstable, most of all where that element is among its competing phases.", "r²SCAN can give a metal moments that are too large, or that the real one lacks, and can choose the wrong order."], "caution": "Some of these results are doubtful; see the notes after them.", "structure": {"cell": {"a": 13.747, "b": 3.946, "c": 6.174, "beta": 107.3}, "sites": [["Ti", "2a", 0, 0, 0], ["Fe", "4i", 0.2779, 0, 0.3511], ["Pd", "4i", 0.1014, 0, 0.4562], ["Pd", "4i", 0.18, 0, 0.9191], ["Pd", "4i", 0.3572, 0, 0.8048], ["Pd", "4i", 0.4569, 0, 0.2683]], "relaxed_in": "r²SCAN", "starting_structure": "a calculated one from the Alexandria database"}, "values": {"sites": {"Ti": {"Vzz_1e21_V_per_m2": -0.9, "asymmetry": 0.6, "Vzz_axis": "at 22° to its shortest bond (to Pd)", "isotope": "49Ti", "quadrupole_coupling_size_MHz": 5.35, "highest_NQR_line_MHz": 1.1}, "Fe": {"Vzz_1e21_V_per_m2": 1.2, "asymmetry": 0.31}, "Pd1": {"Vzz_1e21_V_per_m2": 3.35, "asymmetry": 0.31, "isotope": "105Pd", "quadrupole_coupling_size_MHz": 53.4, "highest_NQR_line_MHz": 15.7}, "Pd2": {"Vzz_1e21_V_per_m2": 2.86, "asymmetry": 0.96, "isotope": "105Pd", "quadrupole_coupling_size_MHz": 45.6, "highest_NQR_line_MHz": 12.1}, "Pd3": {"Vzz_1e21_V_per_m2": -7.07, "asymmetry": 0.67, "isotope": "105Pd", "quadrupole_coupling_size_MHz": 113, "highest_NQR_line_MHz": 31.5}, "Pd4": {"Vzz_1e21_V_per_m2": -4.59, "asymmetry": 0.5, "isotope": "105Pd", "quadrupole_coupling_size_MHz": 73.2, "highest_NQR_line_MHz": 21.0}}}, "ground_state": {"method": "r²SCAN", "program": "our DFT code", "energy_above_hull_meV_per_atom": 36, "magnetic_order": "ferromagnetic"}, "notes_on_the_results": {"notes": ["The gradient at Pd1, Pd2, Pd3 and Pd4 is what is left of large parts that cancel. In our repeats of gradients over 0.3 × 10²¹ V/m² that passed our other checks, our DFT code's and VASP's sizes differed by over a quarter at 3 of 36 sites of Pd and 12 of 55 of Pt.", "At Fe, Pd1, Pd2, Pd3 and Pd4, a coarser mesh of k-points may change the gradient by up to a quarter, or by 0.04 × 10²¹ V/m² where it is small.", "Where the asymmetry is near 1, Vzz's sign and axis say little."]}, "run_times": {"this_property": ["Our DFT code, r²SCAN single point with electric field gradients, 2 runs (11 atoms, spin-polarised): 58 s (600 k-points) and 2.1 min (1,280 k-points) on 16 vCPUs (AMD EPYC)."]}}